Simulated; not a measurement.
{"formula": "Ba4BiAs2", "space_group": "I-42d", "property": "Bader charges", "method": {"name": "r²SCAN+rVV10, with Bader's analysis of the density", "program": "our DFT code", "known_error": "In our tests on over 100 crystals, our DFT code's and VASP's mean charges of an element differed by 0.01 e in the median, and by about 0.3 e at most, in perchlorates, where our DFT code's match a calculation with all the electrons."}, "notes": ["A Bader charge is not an oxidation state: in a salt it's usually smaller, and in an alloy it also counts how the atoms share the space.", "Our own script averages the atoms' charges, and gives any maximum of the density on a bond between two like atoms of a non-metal or metalloid to those atoms.", "Electrons between the atoms, as in an electride, count as an atom's unless the density has a maximum there.", "The values leave out spin–orbit coupling."], "caution": "The crystal's structure or ground state is in some doubt; see the notes after the results.", "values": {"mean_charges_e": {"Ba": 1.25, "Bi": -1.54, "As": -1.73}, "mean_basin_volumes_Å3": {"Ba": 29.7, "Bi": 52.9, "As": 44.7}}, "structure": {"cell": {"a": 10.161, "c": 10.115}, "sites": [["Ba", "16e", 0.0745, 0.1726, 0.3127], ["Bi", "4a", 0, 0, 0], ["As", "8d", 0.3735, 0.25, 0.125]], "relaxed_in": "r²SCAN+rVV10", "starting_structure": "a calculated one from the Alexandria database"}, "ground_state": {"method": "r²SCAN+rVV10", "program": "our DFT code", "energy_above_hull_meV_per_atom": 58, "magnetic_order": "none"}, "notes_on_the_results": {"notes": ["The remaining notes are on the crystal's structure and ground state.", "Spin–orbit coupling takes the ground state's density of states at the Fermi level from 1.09 to 0.83 per eV per atom. So large a change may come from a sharp peak, and is then unreliable."]}, "run_times": {"this_property": ["Our DFT code, r²SCAN+rVV10 single point with Bader charges (14 atoms, 192 k-points): 29 s on 16 vCPUs (AMD EPYC)."]}}